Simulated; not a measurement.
{"formula": "Ge3TeSe2", "space_group": "P3m1", "property": "point defect", "of": {"defect": "Tb on Ge's site", "site": ["Ge", "1a", 0, 0, 0]}, "method": {"name": "r²SCAN+rVV10 supercell at one k-point, searched from several starting structures in PBEsol, corrected for its size, and set against HSE06's band edges, with the 4f electrons of Tb held in the core, as many as Tb³⁺ has", "program": "VASP 6.6.1, with our DFT code for the band edges and the permittivity, and pydefect 0.10.1 for the correction", "known_error": "This sort of defect wasn't checked systematically, but donors' levels deeper than 0.1 eV were 0.4 eV from measured ones on average, and anion vacancies' 0.6 eV; any level at which the 4f shell of Tb gains or loses an electron is missing, and so is any charge that needs one; formation energies were 0.5 eV off for Schottky and Frenkel pairs, nearly all in halides, and a like calculation of neutral oxygen vacancies was 0.8 eV off."}, "notes": ["Charges from +1 to −1 were calculated, in a supercell of 54 atoms whose images lie 12.0 Å apart. There, at one mean-value k-point, away from Γ, VASP relaxed 13 defect structures with PBEsol, and then, with r²SCAN+rVV10, the best at each charge that the defect held. A relaxation stops, often at its first step in the second functional, once it is predicted to gain under 4 meV more in the first or 8 meV in the second, and that gain is counted. One that runs out of steps may have up to 50 meV left. The size correction (after Kumagai and Oba) uses a static permittivity of 35 to 99 by axis. Of three sites it is on the one that is lowest at a charge of +1, by 0.24 and 0.51 eV in PBEsol. Its other charges were started only there, and on another site its levels may differ.", "The remaining notes are on the crystal's structure and ground state.", "Without spin–orbit coupling, a narrow gap in r²SCAN+rVV10 of a compound of Sb, Te, Hg or Tl can be too wide as well as too narrow.", "With spin–orbit coupling a gap in r²SCAN+rVV10 is usually too narrow, so it needn't be nearer the real one than the gap without."], "caution": "Some of these results are doubtful; see the notes after them.", "structure": {"cell": {"a": 4.007, "c": 10.456}, "sites": [["Ge", "1a", 0, 0, 0], ["Ge", "1b", "1/3", "2/3", 0.323], ["Ge", "1c", "2/3", "1/3", 0.6801], ["Te", "1a", 0, 0, 0.4702], ["Se", "1b", "1/3", "2/3", 0.8038], ["Se", "1c", "2/3", "1/3", 0.1246]], "relaxed_in": "r²SCAN+rVV10", "starting_structure": "a calculated one from the Open Quantum Materials Database"}, "values": {"host_band_gap_eV": 0.69, "stable_charges": [1, -1], "transition_levels": [{"charges": "+1/-1", "above_valence_band_eV": 0.58, "below_conduction_band_eV": 0.11}], "formation_energy_with_fermi_level_at_valence_band_top_eV": {"+1": 0.71, "-1": 1.87}, "formation_energy_with_fermi_level_in_mid_gap_eV": 1.06, "growth_for_these_energies": {"favours_the_defect": "most", "chemical_potentials_from_elements_at_0_K_eV": {"Tb": -4.8, "Ge": 0.0}, "in_equilibrium_with": ["the phases into which the crystal would decompose, in its place", "elemental Ge", "solid GeSe from Alexandria", "solid Tb₂Se₃ from the Materials Project"]}}, "ground_state": {"method": "r²SCAN+rVV10", "program": "our DFT code", "energy_above_hull_meV_per_atom": 55, "magnetic_order": "none"}, "notes_on_the_results": {"notes": ["Aligned by the mean electrostatic potential, HSE06's valence-band top lies 0.06 eV below r²SCAN+rVV10's, and its conduction-band bottom 0.09 eV above r²SCAN+rVV10's, whose gap is 0.54 eV with the supercell's settings. These values leave out spin–orbit coupling, which narrows the ground state's gap by 0.12 eV. Unless it is said below, a deep level stays put while those edges move, so its depth changes by that edge's shift.", "The level (+1/−1) takes more than one electron at once (negative U), and there the charge 0 lies 0.11 eV higher by a hydrogen-like estimate.", "At a charge of +1, it has 6 Se at 2.84 to 2.90 Å, where Ge had 6 Se at 2.66 to 3.09 Å, and lies 0.4 Å off the site. At a charge of −1, it has 6 Se at 2.84 to 2.89 Å, where Ge had 6 Se at 2.66 to 3.09 Å, and lies 0.4 Å off the site, and 3 Ge atoms have moved 0.6 to 0.7 Å away from the defect's site.", "These energies put the crystal 55 meV per atom above its competing phases of other formulas, so it is taken as level with them, which narrows the chemical potentials' range or fixes them.", "The 4f electrons of Tb are held in the core, so any band edge, level or trapping that they would bring is left out. At a charge of −1 the extra electrons spread widely from each of the search's usual starting structures that settled in PBEsol, whose conduction band lies too low. So four distorted starting structures were relaxed again at a k-point where that band lies 0.29 eV higher. The lowest structure that kept those electrons localised was relaxed in r²SCAN+rVV10 at the usual k-point, and kept them there too.", "No growth is in equilibrium with so unstable a crystal. Its own atoms' chemical potentials are on average 0.06 eV higher than those that are used, and one element's may be many times that, which would shift the formation energies, but not the levels.", "The level (+1/−1) lies so near the conduction-band bottom that the charge −1 may not be stable. This Tb has its usual valence at a charge of +1, so at −1 the last electrons may be trapped on the host's atoms beside it. Only the nearest neighbours are listed, so longer bonds may be left out."]}, "run_times": {"this_property": ["Our DFT code, r²SCAN single point, 2 runs (6 atoms): 5 s (72 k-points) and 8 s (243 k-points) on 4 vCPUs.", "Our DFT code, r²SCAN single point with band energies (6 atoms, 192 k-points, bands at 124 k-points): 11 s on 16 vCPUs (Intel Xeon).", "Our DFT code, r²SCAN single point with band energies, 2 runs (6 atoms, 192 k-points): 6 s (bands at 15 k-points) and 14 s (bands at 39 k-points) on 4 vCPUs.", "Our DFT code, HSE06 single point with band energies, 2 runs (6 atoms, 144 k-points): 58 s (bands at 1 k-point) and 1.9 min (bands at 5 k-points) on 16 vCPUs.", "Our DFT code, r²SCAN single point with band energies (6 atoms, 144 k-points, bands at 4 k-points): 9 s on 4 vCPUs (Intel Xeon Platinum 8488C).", "Our DFT code, r²SCAN DFPT Γ-point phonons, permittivity and Born charges with their ground state (6 atoms, 243 k-points, 1,125-point k-mesh for the density and further k-points of its own for the field's response): 12 min on 4 vCPUs (Intel Xeon Platinum 8488C).", "pydefect, finite-size charge corrections, 13 runs: 2 to 3 s each on 4 vCPUs (AMD EPYC), summing to 33 s.", "Its runs, timed or not, include those on the perfect crystal, and any on an element, but not those behind its hull of competing phases."]}}